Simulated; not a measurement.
{"formula": "YbPt2Si2", "space_group": "I4/mmm", "property": "a calculation that gave no result", "of": {"calculation": "a search for hops corrected by DFT", "settings": {"ion": "Pt", "by": "interstitial", "directions": 1}}, "method": {"name": "a search for hops corrected by DFT, for the crystal as relaxed in r²SCAN", "program": "UPET 0.3.1, and the DFT code"}, "notes": ["The remaining notes are on the crystal's structure and ground state.", "A real form can lie above another if it is made at high pressure or temperature. DFT can also misrank two forms, as r²SCAN puts rutile above anatase, and hcp Co above bcc.", "r²SCAN binds trivalent Yb too weakly, by about 0.6 eV for each Yb atom beyond its usual error, and divalent YbCl₂ by 0.4, in our tests against measurement. It also puts Yb's filled 4f levels too high, which narrows the gap of a compound of divalent Yb or closes it."], "caution": "The crystal's structure or ground state is in some doubt; see the notes after the results.", "structure": {"cell": {"a": 4.171, "c": 9.821}, "sites": [["Yb", "2a", 0, 0, 0], ["Pt", "4d", 0, 0.5, 0.25], ["Si", "4e", 0, 0, 0.3802]], "relaxed_in": "r²SCAN", "starting_structure": "a calculated one from the Materials Project"}, "ground_state": {"method": "r²SCAN", "program": "dft", "energy_above_hull_meV_per_atom": 60, "magnetic_order": "none"}, "notes_on_the_results": {"notes": ["No barrier is given for interstitial Pt, since DFT didn't settle the saddle in 10 steps from the learned potential's structure. The search ran in the learned potential PET-OMat, in a supercell of 45 atoms that repeats every 9.8 Å, with the crystal's lattice held. The interstitial is neutral, since the crystal is a metal. In PET-OMat the perfect supercell is slightly unstable: relaxed from small random shifts, its atoms end up to 0.16 Å from their sites, and its energy falls by 1.1 meV per atom, or 0.05 eV in all. The hops are those of the distorted supercell, with one of each kind standing for the rest. As the potential relaxes it in this supercell, without DFT, the interstitial is at (0.00, 0.50, 0.00), with 4 Si at 2.48 to 2.52 Å, 2 Yb at 2.62 Å and 2 Pt at 2.68 to 2.71 Å. Energies are counted from the interstitial's lowest form, and the potential's values, in the same supercell, are in brackets. Those values, all of the potential's other figures below and the lengths of the hops come from structures that the potential relaxed and DFT didn't. The hops calculated in r²SCAN are one in which 2 atoms move together, by 2.52 and 2.39 Å, with its saddle at 1.10 eV (0.59); one of 2.92 Å along ⟨110⟩, at 1.37 eV (0.89). DFT's steps broke off before they had settled the saddle at 1.37 eV, so that energy is only the last step's, and is no result. The potential's own energies, on structures that it relaxed and DFT didn't, give 0.59 eV in this supercell. Taken as they stand, DFT's give a path along c at 1.10 eV. That figure comes from a run that broke down, so it is no result. In the supercell the potential has 0.59 eV for the saddle that limits its own easiest path, and on the same structures, with no atom moved, a second potential, MACE-MPA-0, has 0.79 eV.", "The remaining notes are on the crystal's structure and ground state.", "The crystal lies 60 meV per atom above another structure of this formula, one built by analogy with a form of ErPt₂Si₂, in space group P4/nmm.", "Spin–orbit coupling takes the ground state's density of states at the Fermi level from 0.79 to 1.20 per eV per atom. So large a change may come from a sharp peak, and is then unreliable."]}, "run_times": {"this_calculation": ["The learned potential PET-OMat, relaxations and nudged elastic bands for an interstitial's hops, then single points of the smaller cell in MACE-MPA-0 (46 atoms, at least 3 paths, minima and saddles relaxed again with 271 atoms): 7.8 min on 16 vCPUs (Intel Xeon).", "The learned potential PET-OMat, finite-difference Hessian to precondition DFT's steps, 3 runs (46 atoms): 21 to 24 s each on 4 vCPUs (AMD EPYC), summing to 67 s.", "r²SCAN single point, 18 runs (46 atoms, 96 k-points): 42 s to 4.9 min each on 16 vCPUs, summing to 46 min.", "Together these used 14 vCPU-hours."]}}